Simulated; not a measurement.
{"formula": "CsCuUTe3", "space_group": "Cmcm", "property": "band gap", "method": {"name": "HSE06, without phonons or spin–orbit coupling", "program": "dft", "known_error": "We have no test on such magnets, and in our tests on four magnetic dioxides of actinides HSE06 missed the measured gap by 0.3 eV on average."}, "notes": ["Whether the gap is direct is judged in the zone of the magnetic cell, which is twice as large as the crystal's primitive cell and folds its bands.", "Spin–orbit coupling, which is left out, splits a partly filled f shell, and may change this gap markedly.", "The remaining notes are on the crystal's structure and ground state.", "A partly filled 5f shell has several states in r²SCAN, and a calculation can end in one that is up to 0.1 eV per atom above the lowest, with another gap and another ranking of the magnetic orders.", "The ground state's moments on uranium are the spins alone, without the orbital moments that spin–orbit coupling brings. The real moments on uranium, and their order, may be quite different, or they may vanish.", "r²SCAN+rVV10 can choose the wrong magnetic order, or give one to a crystal that really has none."], "caution": "The crystal's structure or ground state is in some doubt; see the notes after the results.", "structure": {"cell": {"a": 4.34, "b": 16.757, "c": 11.455}, "sites": [["Cs", "4c", 0, 0.2583, 0.25], ["Cu", "4c", 0, 0.535, 0.25], ["U", "4a", 0, 0, 0], ["Te", "4c", 0, 0.9429, 0.25], ["Te", "8f", 0, 0.3769, 0.562]], "relaxed_in": "r²SCAN+rVV10", "starting_structure": "a calculated one from the Materials Project"}, "values": {"band_gap_eV": 1.6, "gap_type": "indirect", "least_direct_gap_eV": 1.77, "band_gap_with_spin_orbit_eV": null}, "ground_state": {"method": "r²SCAN+rVV10", "program": "dft", "energy_above_hull_meV_per_atom": 0, "band_gap_eV": 0.54, "band_gap_with_spin_orbit_eV": 0.44, "magnetic_order": "antiferromagnetic"}, "notes_on_the_results": {"notes": ["HSE06 with spin–orbit coupling isn't set up here for magnets. The change that the coupling makes in r²SCAN+rVV10 would leave a gap of 1.50 eV, but what it does to this partly filled shell there needn't hold in HSE06.", "The remaining notes are on the crystal's structure and ground state.", "The ground state's band edges weren't searched for again with spin–orbit coupling, so its gap with that may be too wide."]}, "run_times": {"this_property": ["HSE06 single point with band energies, 2 runs (24 atoms, 8 k-points, bands at 4 k-points, spin-polarised): 27 to 62 min each on 32 vCPUs (AMD EPYC).", "PBEsol+U single point, 2 runs (24 atoms, 4 k-points, spin-polarised): 48 s to 9.7 min each on 4 vCPUs (AMD EPYC).", "PBEsol+U search for the lowest filling of the orbitals (24 atoms, 4 k-points, spin-polarised, light settings): 12 min on 4 vCPUs (AMD EPYC).", "Together these used 49 vCPU-hours."]}}